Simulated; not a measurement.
{"formula": "C10H6Cd2O10", "space_group": "C2/c", "property": "orbital make-up of the electronic states", "method": {"name": "r²SCAN+rVV10, with Löwdin's projections of the states", "program": "our DFT code", "known_error": "In our tests on 61 crystals, our DFT code and VASP agreed within 0.05 eV on a centre and 1 point on a share nine times in ten, but another choice of orbitals often changes a share by 10 to 60% of itself, and typically moves a centre by 0.1 eV, or by 0.3 for an early metal's d and 0.7 for a metal's p."}, "notes": ["Our DFT code projects the states on free atoms' orbitals, made orthogonal by Löwdin's method, and our own script averages over energy, so counts and shares are approximate.", "A shell's centre is the mean energy of the middle 80% of its filled states, over all its element's atoms, and its marks are the means around their 10% and 90% points. Its count includes its share of the bonds, so a formally empty shell has one too.", "What a shell has below the lowest energy that is counted, as in the 2s bands of N, O and F, is left out, so its count can be short.", "In our tests against measurement (in arXiv:1505.05245 and arXiv:2007.11150), r²SCAN put the d states of Zn and Cd 1.6 to 3.2 eV too high.", "Energies are from the valence-band top, and states are counted down to −12 eV, or −17 for Cd 4d. A shell may have gaps between its marks, so its centre is a mean and needn't be a level. Weight in a distant band can pull a mark far out, and the centre too.", "The shares of the highest filled and the lowest empty state are means over any states that are degenerate with them. Those within 0.3 eV can differ, since a flatter band nearby can outweigh that state.", "The rest of the states lies in shells that aren't named, such as most elements' outer s, or in no orbital, as between the atoms. Most metals' empty p shells aren't projected on, so their neighbours' counts and shares take in part of that weight.", "The remaining notes are on the crystal's structure and ground state.", "The gap in r²SCAN+rVV10 is typically 20 to 30% too narrow, by our tests."], "structure": {"cell": {"a": 15.631, "b": 10.52, "c": 7.307, "beta": 112.14}, "sites": [["Cd", "8f", 0.19, 0.0862, 0.4654], ["H", "8f", 0.0301, 0.1509, 0.1223], ["H", "8f", 0.0752, 0.3976, 0.232], ["H", "8f", 0.121, 0.1799, 0.1007], ["C", "8f", 0.0426, 0.487, 0.2414], ["C", "8f", 0.0426, 0.2836, 0.7396], ["C", "8f", 0.0857, 0.3988, 0.7308], ["C", "8f", 0.0899, 0.1592, 0.7396], ["C", "8f", 0.1733, 0.4035, 0.6942], ["O", "8f", 0.0713, 0.0992, 0.5803], ["O", "8f", 0.0911, 0.1878, 0.1973], ["O", "8f", 0.1447, 0.1218, 0.9064], ["O", "8f", 0.1964, 0.3105, 0.6122], ["O", "8f", 0.2206, 0.4951, 0.2334]], "relaxed_in": "r²SCAN+rVV10", "starting_structure": "a measured one from the Crystallography Open Database"}, "values": {"filled_shells": {"Cd 4d": {"electrons_per_atom": 10.0, "centre_eV": -6.15, "lower_mark_eV": -7.2, "upper_mark_eV": -4.4}, "H 1s": {"electrons_per_atom": 0.5, "centre_eV": -6.06, "lower_mark_eV": -8.7, "upper_mark_eV": -3.1}, "C 2p": {"electrons_per_atom": 2.4, "centre_eV": -4.94, "lower_mark_eV": -9.9, "upper_mark_eV": -0.7}, "O 2p": {"electrons_per_atom": 4.8, "centre_eV": -3.36, "lower_mark_eV": -7.4, "upper_mark_eV": -0.7}}, "shares_within_0.3_eV_of_the_valence_band_top_percent": {"C 2p": 59, "O 2p": 39, "Cd 4d": 1, "the rest": 1}, "shares_within_0.3_eV_of_the_conduction_band_bottom_percent": {"C 2p": 73, "O 2p": 22, "the rest": 4}, "shares_of_the_highest_filled_state_percent": {"C 2p": 67, "O 2p": 32, "Cd 4d": 1, "the rest": 1}, "shares_of_the_lowest_empty_state_percent": {"C 2p": 74, "O 2p": 22, "the rest": 4}}, "ground_state": {"method": "r²SCAN+rVV10", "program": "our DFT code", "energy_above_hull_meV_per_atom": 136, "magnetic_order": "none"}, "run_times": {"this_property": ["Our DFT code, r²SCAN+rVV10 single point with density of states (56 atoms, 36 k-points, 392-point k-mesh for the density of states): 1.9 min on 16 vCPUs (AMD EPYC)."]}}